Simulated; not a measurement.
{"formula": "Au2SnSb", "space_group": "Pmmm", "property": "orbital make-up of the electronic states", "method": {"name": "r²SCAN, with Löwdin's projections of the states", "program": "our DFT code", "known_error": "In our tests on 61 crystals, our DFT code and VASP agreed within 0.05 eV on a centre and 1 point on a share nine times in ten, but another choice of orbitals often changes a share by 10 to 60% of itself, and typically moves a centre by 0.1 eV, or by 0.3 for an early metal's d and 0.7 for a metal's p."}, "notes": ["Our DFT code projects the states on free atoms' orbitals, made orthogonal by Löwdin's method, and our own script averages over energy, so counts and shares are approximate.", "A shell's centre is the mean energy of the middle 80% of its filled states, over all its element's atoms, and its marks are the means around their 10% and 90% points. Its count includes its share of the bonds, so a formally empty shell has one too.", "Energies are from the Fermi level, and states are counted down to −12 eV, or −17 for Sn 5s, Sn 5p, Sb 5s and Sb 5p. A shell may have gaps between its marks, so its centre is a mean and needn't be a level. Weight in a distant band can pull a mark far out, and the centre too.", "Densities of states are of both spins, and are converged to about 5%, except beside narrow peaks and in dips. Those at the Fermi level are averaged over about 0.1 eV, so beside a steep edge they take in its tail.", "The rest of the states lies in shells that aren't named, such as most elements' outer s, or in no orbital, as between the atoms. Most metals' empty p shells aren't projected on, so their neighbours' counts and shares take in part of that weight.", "These states are calculated without spin–orbit coupling, which would split Au 5d, Sb 5p and Sn 5p."], "values": {"filled_shells": {"Au 5d": {"electrons_per_atom": 9.6, "centre_eV": -4.88, "lower_mark_eV": -5.9, "upper_mark_eV": -3.6}, "Sn 5s": {"electrons_per_atom": 1.8, "centre_eV": -7.04, "lower_mark_eV": -9.2, "upper_mark_eV": -1.7}, "Sn 5p": {"electrons_per_atom": 2.5, "centre_eV": -3.46, "lower_mark_eV": -6.8, "upper_mark_eV": -0.4}, "Sb 5s": {"electrons_per_atom": 1.8, "centre_eV": -9.25, "lower_mark_eV": -11.1, "upper_mark_eV": -2.6}, "Sb 5p": {"electrons_per_atom": 3.4, "centre_eV": -3.45, "lower_mark_eV": -6.5, "upper_mark_eV": -0.5}}, "states_at_the_fermi_level_per_eV_per_atom": 0.44, "mean_states_per_eV_per_atom_in_ranges_from_the_fermi_level": {"−1.5 to 0 eV": 0.43, "−0.3 to 0 eV": 0.46, "0 to 0.3 eV": 0.43, "0 to 1.5 eV": 0.43}, "shares_at_the_fermi_level_percent": {"Sn 5p": 36, "Sb 5p": 34, "Au 5d": 12, "Sn 5s": 3, "Sb 5s": 2, "the rest": 12}, "states_at_the_fermi_level_per_eV_per_atom_of_its_element": {"Au 5d": 0.11, "Sn 5s": 0.06, "Sn 5p": 0.62, "Sb 5s": 0.043, "Sb 5p": 0.59}}, "structure": {"cell": {"a": 3.989, "b": 4.057, "c": 5.712}, "sites": [["Au", "1a", 0, 0, 0], ["Au", "1h", 0.5, 0.5, 0.5], ["Sn", "1c", 0, 0, 0.5], ["Sb", "1f", 0.5, 0.5, 0]], "relaxed_in": "r²SCAN", "starting_structure": "a calculated one from the Alexandria database"}, "ground_state": {"method": "r²SCAN", "program": "our DFT code", "energy_above_hull_meV_per_atom": 30, "magnetic_order": "none"}, "notes_on_the_results": {"notes": ["Within 1.5 eV of the Fermi level the density of states, per eV and atom and averaged over about 0.1 eV, is highest (0.46) at +1.40 eV. Within 1.5 eV of the Fermi level it is lowest (0.39) at −1.35 eV.", "The remaining notes are on the crystal's structure and ground state.", "The crystal's structure is within 0.1 Å of space group P4/mmm.", "The crystal's relaxation began in space group Pm with 4 atoms in the primitive cell, and ended within 0.03 Å of the higher symmetry of space group Pmmm."]}, "run_times": {"this_property": ["Our DFT code, r²SCAN single point with density of states (4 atoms, 486 k-points, 3,264-point k-mesh for the density of states): 69 s on 16 vCPUs (Intel Xeon)."]}}